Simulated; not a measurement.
{"formula": "Ge2SeS", "space_group": "R3m", "property": "Seebeck coefficient against doping and temperature", "of": {"carriers": "holes"}, "method": {"name": "Boltzmann equation at a constant relaxation time, on HSE06's bands with spin–orbit coupling, as our own script fitted them to its levels and r²SCAN's", "program": "The DFT code and BoltzTraP2 26.3.1", "known_error": "In our tests on 16 doped crystals with gaps under 1 eV in r²SCAN, it missed 66 measured coefficients by 20 μV/K in the median, and nine in ten by under 70. Our checks add no k-points between the lines that a note describes, so a value can occasionally be off by several times what they show, above all where many bands cross near an edge, as in a supercell."}, "notes": ["Each mass is that of one parabolic band with as many holes and the same conductivity or Seebeck coefficient. Those are of the holes alone, and count the undoped crystal's own among them.", "The values without an axis are for grains of all orientations side by side.", "While one sign of carrier conducts, the coefficient depends on how the relaxation time changes with energy, and not on its length. The second set of values has scattering in proportion to the density of states, which in doped crystals missed measurements by more, nearly always falling short, and sometimes had the wrong sign.", "The highest power factor is sought among the dopings of 10¹⁷ to 10²¹ per cm³ that give the coefficient the carriers' own sign, and leave the Fermi level within 0.5 eV of the gap.", "Doping only moves the Fermi level in the static crystal's bands, which is crude at 10²¹ per cm³. Phonon drag and polarons are left out, and whether the crystal can be so doped or so heated isn't calculated."], "caution": "Some of these results are doubtful; see the notes after them.", "structure": {"cell": {"a": 3.591, "c": 26.787}, "sites": [["Ge", "3a", 0, 0, 0], ["Ge", "3a", 0, 0, 0.164], ["Se", "3a", 0, 0, 0.5513], ["S", "3a", 0, 0, 0.3819]], "relaxed_in": "r²SCAN+rVV10", "starting_structure": "a calculated one from the Alexandria database"}, "values": {"net_doping_per_cm3": [1e+18, 1e+19, 1e+20, 1e+21], "seebeck_coefficient_microvolt_per_K": {"300 K": [453, 258, 92, 18], "600 K": [506, 339, 153, 37], "900 K": [38, 340, 195, 55]}, "seebeck_coefficient_with_scattering_by_density_of_states_microvolt_per_K": {"300 K": [419, 223, null, 8], "600 K": [485, 302, 123, 17], "900 K": [232, 329, 161, 27]}, "seebeck_coefficient_by_axis_microvolt_per_K": {"a": {"300 K": [null, null, 106, 22], "600 K": [474, 358, 172, 44], "900 K": [-213, 299, 216, 66]}, "c": {"300 K": [null, null, null, 16], "600 K": [517, 332, 146, 32], "900 K": [255, 357, 186, 48]}}, "conductivity_over_relaxation_time_1e18_per_ohm_m_s": {"300 K": [0.064, 0.64, 6.2, 50], "600 K": [0.064, 0.62, 6.0, 49], "900 K": [0.26, 0.64, 5.8, 49]}, "conductivity_over_relaxation_time_by_axis_1e18_per_ohm_m_s": {"a": {"300 K": [null, null, 2.4, 30], "600 K": [0.025, 0.24, 2.5, 30], "900 K": [0.18, 0.29, 2.6, 29]}, "c": {"300 K": [null, null, 14, 90], "600 K": [0.14, 1.4, 13, 89], "900 K": [0.41, 1.3, 12, 87]}}, "undoped_seebeck_coefficient_microvolt_per_K": {"300 K": null, "600 K": -107, "900 K": -82}, "undoped_seebeck_coefficient_with_scattering_by_density_of_states_microvolt_per_K": {"300 K": null, "600 K": 177, "900 K": 150}, "undoped_seebeck_coefficient_by_axis_microvolt_per_K": {"a": {"300 K": -805, "600 K": -440, "900 K": -315}, "c": {"300 K": null, "600 K": 238, "900 K": 168}}, "undoped_conductivity_over_relaxation_time_1e18_per_ohm_m_s": {"300 K": 1.3e-05, "600 K": 0.018, "900 K": 0.25}, "undoped_conductivity_over_relaxation_time_by_axis_1e18_per_ohm_m_s": {"a": {"300 K": 9.5e-06, "600 K": 0.014, "900 K": 0.2}, "c": {"300 K": null, "600 K": 0.026, "900 K": 0.36}}, "undoped_carriers_of_each_sign_per_cm3": {"300 K": 87000000000000.0, "600 K": 1.3e+17, "900 K": 2e+18}, "fermi_level_below_the_valence_band_top_eV": {"300 K": [-0.08, -0.01, 0.09, 0.5], "600 K": [-0.2, -0.08, 0.07, 0.49], "900 K": [-0.28, -0.17, 0.04, 0.49]}, "conductivity_mass_in_electron_masses": {"300 K": [0.44, 0.44, 0.46, 0.57], "600 K": [0.46, 0.46, 0.47, 0.57], "900 K": [0.47, 0.47, 0.49, 0.58]}, "seebeck_mass_in_electron_masses": {"300 K": [0.73, 0.73, 0.7, null], "600 K": [0.7, 0.7, 0.68, 0.61], "900 K": [0.67, 0.67, 0.66, 0.62]}, "highest_power_factor_over_relaxation_time_1e10_W_per_m_K2_s": {"300 K": 5.7, "600 K": 14, "900 K": 23}, "doping_at_that_power_factor_per_cm3": {"300 K": 5e+19, "600 K": 1e+20, "900 K": 2e+20}, "seebeck_coefficient_at_that_power_factor_microvolt_per_K": {"300 K": 140, "600 K": 150, "900 K": 151}, "gap_of_these_bands_eV": 0.64}, "ground_state": {"method": "r²SCAN+rVV10", "program": "dft", "energy_above_hull_meV_per_atom": 96, "magnetic_order": "none"}, "notes_on_the_results": {"notes": ["The bands are r²SCAN's, corrected by a fit to HSE06's own levels at 52 k-points. Near the edges the fit misses a point that is left out of it by about 2 meV, on average.", "The bands have a gap of 0.64 eV, against a gap of 0.38 eV in r²SCAN with spin–orbit coupling.", "Within 0.3 eV of their top, the valence bands have maxima at a point near k = (0.04, 0.02, 0) (one valley, in one spin–orbit branch). Here k is in the reciprocal axes of the conventional cell. Valleys with a barrier of under 15 meV between them count as one. Where the coupling parts the spins, a valley that is named for a point may lie beside it. Where two bands cross, the interpolation can make the crossing look like a valley.", "The sums count the calculated bands' states within 1.2 eV of the band edges, with BoltzTraP2's limit on the Fermi function's argument (fd._FD_XMAX) set to 60. For the second set, our script finds the mean squared velocity at each energy in bins of 0.005 meV, on up to eight randomly shifted k-meshes.", "BoltzTraP2 interpolated the bands from 945 k-points that symmetry leaves distinct, and misses further points near the edges by about 1 meV. The crystal's lattice planes lie up to 8.9 Å apart, so each k-point near a band edge was put on a line of 12 across the zone, at right angles to those planes. As a check, the sums were repeated with lines of half as many, and with a Fourier series that is smoother from one line to the next, each time with other random shifts. That changes the given tables of Seebeck coefficients and conductivities by 5% or less, with a coefficient's size taken as at least 86 μV/K and at most 500. Any that it changes by over 5%, or doesn't give, is null, as is an axis's coefficient wherever its conductivity is. So is any mass or power factor that rests on one, or itself changes by over 10%, or whose best doping isn't settled.", "The undoped crystal's own electrons and holes change the coefficient by 10 μV/K or more up to 10¹⁸ per cm³ at 600 K and up to 10¹⁹ at 900 K, and the second set's often at heavier doping and lower temperature too. Those values hang on the gap, and on giving electrons and holes the same relaxation time.", "The undoped values hang on the gap, and the coefficient above all on the assumption that electrons and holes have the same relaxation time. At 600 and 900 K the two sets disagree even in its sign, so the bands alone don't settle it. At 300 K they hold only for a perfect crystal, since a real one's defects can outnumber so few carriers.", "The remaining notes are on the crystal's structure and ground state.", "Another structure of this formula, one from the Materials Project in space group Pmc2_1, lies 65 meV per atom below the crystal.", "In r²SCAN+rVV10, a gap as narrow as this crystal's is often half the real one, or less."]}, "run_times": {"this_property": ["r²SCAN single point, 2 runs (4 atoms): 6 s (100 k-points) and 9 s (432 k-points) on 4 vCPUs (AMD EPYC).", "r²SCAN single point with band energies, 2 runs (4 atoms, 338 k-points): 9 s (bands at 26 k-points) and 13 s (bands at 145 k-points) on 4 vCPUs (AMD EPYC).", "r²SCAN+SOC single point with band energies, 4 runs (4 atoms, 256 k-points): from 16 s (bands at 14 k-points) to 22 s (bands at 49 k-points) on 4 vCPUs (AMD EPYC), summing to 70 s.", "r²SCAN+SOC single point with band energies, 2 runs (4 atoms, 256 k-points): 12 s (bands at 130 k-points) and 15 s (bands at 177 k-points) on 16 vCPUs (AMD EPYC).", "Gaussian-process model of a hybrid's correction to the bands, 3 runs: 1 to 2 s each on 4 vCPUs (AMD EPYC), summing to 4 s.", "HSE06+SOC single point with band energies, 2 runs (4 atoms, 100 k-points, light settings): 72 s (bands at 17 k-points) and 76 s (bands at 21 k-points) on 16 vCPUs (AMD EPYC).", "r²SCAN+SOC single point with band energies, 3 runs (4 atoms, 256 k-points, bands at 210 k-points): 39 to 44 s each on 16 vCPUs (Intel Xeon), summing to 2.1 min.", "BoltzTraP2, band interpolation and Boltzmann transport, 3 runs (4 atoms, 6 bands): from 26 s to 59 s (both of those: 945 irreducible k-points) on 4 vCPUs (AMD EPYC), summing to 2.2 min.", "BoltzTraP2, band interpolation and search for valleys (4 atoms, 6 bands, 321 irreducible k-points): 22 s on 4 vCPUs (AMD EPYC).", "Together these used 97 vCPU-minutes."]}}